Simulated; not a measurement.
{"formula": "BaCa2PuCl8", "space_group": "P2/m", "property": "effective masses", "method": {"name": "r²SCAN+rVV10 without spin–orbit coupling or phonons, as the bare bands' conductivity masses, averaged over each edge's carriers at 300 K", "program": "The DFT code and BoltzTraP2 26.3.1"}, "notes": ["A carrier's mass is the harmonic mean over directions.", "The distance to the next band is the least at one k-point, among the states within 0.1 eV of the edge.", "A density-of-states mass is that of one band with both spins which would hold as many carriers.", "The moments are held in their order, which a real crystal may have lost at 300 K. Another order, even of nearly the same energy, can halve or double a heavy mass.", "Values are capped at 50 mₑ. A heavier mass is only rough, and the interpolation's noise can make it far too light.", "In reality an actinide's 5f bands are much changed by spin–orbit coupling and by correlation, which are left out, so the figures for any edge that is made of them are only a rough guide.", "Coordinates of k are in the reciprocal axes of the conventional cell.", "The remaining notes are on the crystal's structure and ground state.", "A partly filled 5f shell has several states in r²SCAN, and a calculation can end in one that is up to 0.1 eV per atom above the lowest, with another gap and another ranking of the magnetic orders. In our tests, r²SCAN put plutonium's dihalides, Pu₂Cl₅ and Pu₂Br₅ 50 to 150 meV per atom below mixtures of the metal and the trihalide. That is doubtful, since a study of the phase diagram of Pu and PuCl₃ found no lower chloride (Los Alamos report LADC-5728).", "r²SCAN puts the filled 5f levels of plutonium too high and the empty ones too low, so the real gap may be much wider than r²SCAN's, as it was by 1.5 to 2 eV in our tests of three dioxides.", "The ground state's two gaps alone don't show whether spin–orbit coupling has inverted the bands.", "With spin–orbit coupling a gap in r²SCAN+rVV10 is usually too narrow, unless the bands are inverted, so it needn't be nearer the real one than the gap without.", "r²SCAN+rVV10 can choose the wrong magnetic order, or give one to a crystal that really has none."], "caution": "Some of these results are doubtful; see the notes after them.", "values": {"electron_mass_mₑ": 0.8, "electron_masses_by_direction_mₑ": {"along b": 0.52, "at 8° from [101]": 0.85, "at 10° from [10−1]": 1.6}, "electron_density_of_states_mass_mₑ": 0.51, "effective_density_of_conduction_states_at_300_K_per_cm3": 9.1e+18, "conduction_bottom_at": "Γ", "distance_to_the_next_conduction_band_of_its_spin_eV": 0.17, "distance_to_the_conduction_bottom_of_the_other_spin_eV": 0.25, "hole_mass_mₑ": 22, "hole_masses_by_direction_mₑ": {"along b": 8.7, "at 10° from the normal to the ab plane": "over 50", "at 10° from a": "over 50"}, "hole_density_of_states_mass_mₑ": 13, "effective_density_of_valence_states_at_300_K_per_cm3": 1.1e+21, "valence_top_at": "near k = (0.23, 0, −0.2)", "distance_to_the_next_valence_band_of_its_spin_eV": 0.0, "distance_to_the_valence_top_of_the_other_spin_eV": "over 3"}, "structure": {"cell": {"a": 6.607, "b": 8.691, "c": 6.305, "beta": 91.27}, "sites": [["Ba", "1a", 0, 0, 0], ["Ca", "2l", 0.5, 0.2541, 0.5], ["Pu", "1b", 0, 0.5, 0], ["Cl", "2m", 0.2693, 0, 0.613], ["Cl", "2n", 0.2656, 0.5, 0.6391], ["Cl", "4o", 0.2668, 0.2648, 0.1424]], "relaxed_in": "r²SCAN+rVV10", "starting_structure": "a calculated one from the Alexandria database"}, "ground_state": {"method": "r²SCAN+rVV10", "program": "dft", "energy_above_hull_meV_per_atom": 95, "magnetic_order": "ferromagnetic", "kind_of_order_is_decided_in_this_method": false}, "notes_on_the_results": {"notes": ["Spin–orbit coupling, which is left out, takes much of r²SCAN+rVV10's gap, so the real masses may be far from these, and even several times lighter.", "The valence band comes within 0.02 eV of its top at Γ too.", "Holes, whose edge lies at a point near k = (0.23, 0, −0.2): 8.70 mₑ along b, 67 at 10° from the normal to the ab plane and 220 at 10° from a, with a harmonic mean of 22.3. Their band comes within 0.02 eV of that edge at Γ, where the gap counts as direct. Their density-of-states mass, that of one band with both spins which would hold as many carriers as all their valleys do, is 12.7 mₑ. At the edge's own wavevector, the next band of its spin lies 0.05 eV lower. Among the states within 0.1 eV of the edge, that vertical distance falls to zero. The other spin's edge lies about 5.15 eV lower.", "The gap of these bands, 0.43 eV, is well under HSE06's, 1.63, so their edges may be other states than the real ones, or have other shapes.", "The remaining notes are on the crystal's structure and ground state.", "The ground state's moments on plutonium are the spins alone, without the orbital moments that spin–orbit coupling brings. The real moments on plutonium, and their order, may be quite different, or they may vanish.", "The magnetic order is undecided, since the lowest states are too close to rank with confidence.", "The gap depends on the order: in r²SCAN+rVV10 and on the same k-points, another state, with opposed spins and no net moment, has a gap that is 0.12 eV wider."], "on_the_method": {"known_error": "We have no test on magnets or on bands as narrow as its holes', whose masses depend strongly on the functional, and whose real carriers often hop as small polarons."}}, "run_times": {"this_property": ["r²SCAN+rVV10 single point with band energies, 6 runs (12 atoms, 120 k-points, spin-polarised): from 61 s (bands at 1 k-point) to 3.6 min (bands at 320 k-points) on 16 vCPUs (Intel Xeon), summing to 13 min.", "BoltzTraP2, band interpolation and Boltzmann transport (12 atoms, 8 bands, 513 irreducible k-points): 6 s on 4 vCPUs (AMD EPYC).", "Together these used 3.5 vCPU-hours."]}}